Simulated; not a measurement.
{"series": "one dangling bond's passivants (at H183, a dangling bond on Si, backed by three C) in a stack of SiO₂ on the polar faces of 4H-SiC (model 3), by the passivant", "what_changes": "the passivant", "about": "These values are gathered from the members' own records, and the series may have further members that aren't given here. A pair of members is compared in the methods that have both. The methods disagree on it if two put it in opposite orders, each by more than any stated margin, and it's otherwise too close to tell if one is within that margin. Signs are counted likewise. A percentage is null where the mean size is within the margin. Agreement between methods doesn't show that they're right.", "quantities": [{"quantity": "the energy that passivation takes up, in eV, with atoms exchanged with their elements and the Fermi level at mid-gap in 4H-SiC", "methods_and_checks": ["Plane-wave PAW DFT, with waves that fade out about a cutoff of 510 eV and end at 561, the one k-point (¼, ¼, ¼) and 0.01 eV of Gaussian smearing. The meta-GGA r²SCAN and the screened hybrid HSE06 each relaxed all the atoms, at a fixed lattice. The learned potential PET-MAD proposed the forms. Each defect is in its lowest held charge, and a group such as OH is whole unless a note says otherwise. A layer's band edges are calculated apart, in the same functional on a k-mesh, and lined up by the potential at its inner atoms. They are the bulk material's, and lack a thin layer's confinement, though a monolayer's are those of the lone sheet. A crystal's have r²SCAN's shift from spin–orbit coupling, which nothing else has, and a glass's lie in the tails of its bands. Against 10 measured activation energies of H₂'s reaction with dangling bonds and of the H's loss, with zero-point terms, HSE06 was 0.35 eV off on average (16% of their size). That missed our marks, but beat predicting no change between like cases. The others' mean misses were: HISS 0.36 eV (17%), r²SCAN 0.39 eV (18%). At the Si and Ge of a channel, its barriers counted from H₂ in the gas were on average 0.33 eV too low (21%), and its energies to free an H atom 0.48 eV too high (18%). Some of the measured barriers count from H₂ dissolved in the oxide, which could move that first error by 0.1 eV (6%) either way. Those are all in Si, SiGe, SiC or SiO₂, and no other material's, passivant's or step's energy was checked. r²SCAN's anharmonic X–H stretches were on average 2.6% from 12 measured ones, some of them on free surfaces. That failed our check, as it did no better between like cases than predicting no change. Against 10 measured levels of dangling bonds at Si and SiC under SiO₂, HSE06 was 0.58 eV off on average (28% of the gap). That failed our check, as it did no better between like cases than predicting no change. On Si its +1/0 levels were on average 0.31 eV too low (28%), and its 0/−1 levels 0.13 eV too high (12%). On SiC those of a C adatom over a second-layer C, which may not be the measured centre, were 2.01 eV too high (62%). On the hollow site, which was tried afterwards, its +1/0 level was 0.43 eV too low (13%), and its 0/−1 level 0.92 eV too high (28%). Against 46 measured levels of main-group defects in bulk crystals, placed in the middle of such stacks' channels, HSE06 gave a value for 43, and was 0.13 eV off on average (7% of the gap). That missed our marks, but beat predicting no change between like cases. Against 24 measured levels of transition metals placed likewise, HSE06 was 0.18 eV off on average (13% of the gap). That passed our check. Against 9 measured levels in insulators, which are less surely assigned, HSE06 gave a value for 7, and was 0.54 eV off on average (8% of the insulator's calculated gap), mostly too low. That missed our marks, but beat predicting no change between like cases. Against 36 measured valence offsets at insulators, HSE06 was 0.73 eV off on average (36% of their size), mostly too low. That missed our marks, but beat predicting no change between like cases. HSE06's isotropic hyperfine couplings were a median of 22% from 9 measured ones. That missed our marks, but beat predicting no change between like cases. For SiO₂ on the polar faces of 4H-SiC (model 3), the HSE06 barrier for holes from 4H-SiC into amorphous SiO₂, at its (0001) face, is 0.30 eV (11%) under the median of 4 laboratories' measurements, which span 1.1 eV. For SiO₂ on the polar faces of 4H-SiC (model 3), the HSE06 barrier for electrons from the valence edge of 4H-SiC into amorphous SiO₂, at its (0001) face, is 1.05 eV (18%) under one laboratory's measurement."], "members": [{"member": "B in place of the Si", "HSE06": -0.41, "HISS": -0.26, "r²SCAN": -0.34}, {"member": "Cl", "note": "The stack was built round an H atom at this site, so a larger passivant may have less room than one that was there as the insulator grew.", "HSE06": -3.07, "HISS": -3.23, "r²SCAN": -3.26}, {"member": "F", "note": "The stack was built round an H atom at this site, so a larger passivant may have less room than one that was there as the insulator grew.", "HSE06": -5.69, "HISS": -5.95, "r²SCAN": -5.8}, {"member": "H", "HSE06": -1.61, "HISS": -1.67, "r²SCAN": -1.57}, {"member": "N in place of the Si", "note": "With the passivant: In HSE06's charge −2 every held start rebonded, so that the defect left the site at which it was made, or spread into the glass. A level to a charge that stayed includes that rearrangement, which needn't be undone when the carrier returns. With the passivant: In r²SCAN charge −2 lies 0.30 eV lower, by its relaxation alone, once the defect has moved to a site nearby, which r²SCAN's values leave out and the other functionals' include. So its levels and U with that charge don't compare with theirs. With the passivant: In charge −2 the atoms ended in different forms in HSE06 and r²SCAN, so part of their difference is one of structure.", "HSE06": 3.02, "HISS": 3.36, "r²SCAN": 3.06}, {"member": "NH₂", "note": "The stack was built round an H atom at this site, so a larger passivant may have less room than one that was there as the insulator grew.", "HSE06": -2.94, "HISS": -3.17, "r²SCAN": -3.0}, {"member": "O", "note": "At mid-gap HSE06 has the charge 0 when bare, and −1 with the passivant. The stack was built round an H atom at this site, so a larger passivant may have less room than one that was there as the insulator grew. In HSE06 the passivant isn't only a cap, as it also bonds to other atoms: in charge +1, C153. Such a charge's energies aren't those of one bond. With the passivant: In HSE06's charge +1 every held start rebonded, so that the defect left the site at which it was made, or spread into the glass. A level to a charge that stayed includes that rearrangement, which needn't be undone when the carrier returns.", "HSE06": -2.75, "HISS": -2.83, "r²SCAN": -3.13}, {"member": "OH", "note": "The stack was built round an H atom at this site, so a larger passivant may have less room than one that was there as the insulator grew.", "HSE06": -5.04, "HISS": -5.3, "r²SCAN": -5.1}, {"member": "P in place of the Si", "HSE06": -0.3, "HISS": -0.24, "r²SCAN": -0.21}, {"member": "SH", "note": "The stack was built round an H atom at this site, so a larger passivant may have less room than one that was there as the insulator grew. In HSE06 the passivant isn't only a cap, as it also bonds to other atoms: in charge +2, C165. Such a charge's energies aren't those of one bond. With the passivant: In HSE06's charge +2 the defect's rebonding has left Si150 short of a bond, about 3 Å away and 3.7 Å into the 4H-SiC from interface 1, the Si face, (0001), of 4H-SiC under SiO₂. A carrier on such an atom counts as staying at the defect, but the place given and the model of the images don't follow it there. ", "HSE06": -1.98, "HISS": -2.17, "r²SCAN": -2.04}], "agreement": {"margin": 0.05, "all methods": {"on_each_member's_sign": {"agree": 10, "disagree": 0}, "on_each_pair's_order": {"agree": 43, "disagree": 1, "too_close_to_tell": 1}}, "HISS against HSE06": {"on_each_member's_sign": {"agree": 10, "disagree": 0}, "on_each_pair's_order": {"agree": 44, "disagree": 0, "too_close_to_tell": 1}, "mean_difference": -0.069, "mean_absolute_difference_as_percent_of_the_mean_size": 6.7, "mean_absolute_difference_in_changes_between_members_as_percent_of_their_mean_size": 7.9}, "r²SCAN against HSE06": {"on_each_member's_sign": {"agree": 10, "disagree": 0}, "on_each_pair's_order": {"agree": 44, "disagree": 1}, "mean_difference": -0.062, "mean_absolute_difference_as_percent_of_the_mean_size": 4.1, "mean_absolute_difference_in_changes_between_members_as_percent_of_their_mean_size": 5.5}}}, {"quantity": "the level 0/−1 with the passivant, in eV over the valence edge of 4H-SiC", "methods_and_checks": ["Plane-wave PAW DFT, with waves that fade out about a cutoff of 510 eV and end at 561, the one k-point (¼, ¼, ¼) and 0.01 eV of Gaussian smearing. The meta-GGA r²SCAN and the screened hybrid HSE06 each relaxed all the atoms, at a fixed lattice. The learned potential PET-MAD proposed the forms. Each defect is in its lowest held charge, and a group such as OH is whole unless a note says otherwise. A layer's band edges are calculated apart, in the same functional on a k-mesh, and lined up by the potential at its inner atoms. They are the bulk material's, and lack a thin layer's confinement, though a monolayer's are those of the lone sheet. A crystal's have r²SCAN's shift from spin–orbit coupling, which nothing else has, and a glass's lie in the tails of its bands. Against 10 measured activation energies of H₂'s reaction with dangling bonds and of the H's loss, with zero-point terms, HSE06 was 0.35 eV off on average (16% of their size). That missed our marks, but beat predicting no change between like cases. The others' mean misses were: HISS 0.36 eV (17%), r²SCAN 0.39 eV (18%). At the Si and Ge of a channel, its barriers counted from H₂ in the gas were on average 0.33 eV too low (21%), and its energies to free an H atom 0.48 eV too high (18%). Some of the measured barriers count from H₂ dissolved in the oxide, which could move that first error by 0.1 eV (6%) either way. Those are all in Si, SiGe, SiC or SiO₂, and no other material's, passivant's or step's energy was checked. r²SCAN's anharmonic X–H stretches were on average 2.6% from 12 measured ones, some of them on free surfaces. That failed our check, as it did no better between like cases than predicting no change. Against 10 measured levels of dangling bonds at Si and SiC under SiO₂, HSE06 was 0.58 eV off on average (28% of the gap). That failed our check, as it did no better between like cases than predicting no change. On Si its +1/0 levels were on average 0.31 eV too low (28%), and its 0/−1 levels 0.13 eV too high (12%). On SiC those of a C adatom over a second-layer C, which may not be the measured centre, were 2.01 eV too high (62%). On the hollow site, which was tried afterwards, its +1/0 level was 0.43 eV too low (13%), and its 0/−1 level 0.92 eV too high (28%). Against 46 measured levels of main-group defects in bulk crystals, placed in the middle of such stacks' channels, HSE06 gave a value for 43, and was 0.13 eV off on average (7% of the gap). That missed our marks, but beat predicting no change between like cases. Against 24 measured levels of transition metals placed likewise, HSE06 was 0.18 eV off on average (13% of the gap). That passed our check. Against 9 measured levels in insulators, which are less surely assigned, HSE06 gave a value for 7, and was 0.54 eV off on average (8% of the insulator's calculated gap), mostly too low. That missed our marks, but beat predicting no change between like cases. Against 36 measured valence offsets at insulators, HSE06 was 0.73 eV off on average (36% of their size), mostly too low. That missed our marks, but beat predicting no change between like cases. HSE06's isotropic hyperfine couplings were a median of 22% from 9 measured ones. That missed our marks, but beat predicting no change between like cases. For SiO₂ on the polar faces of 4H-SiC (model 3), the HSE06 barrier for holes from 4H-SiC into amorphous SiO₂, at its (0001) face, is 0.30 eV (11%) under the median of 4 laboratories' measurements, which span 1.1 eV. For SiO₂ on the polar faces of 4H-SiC (model 3), the HSE06 barrier for electrons from the valence edge of 4H-SiC into amorphous SiO₂, at its (0001) face, is 1.05 eV (18%) under one laboratory's measurement."], "members": [{"member": "B in place of the Si", "HSE06": 3.13, "HISS": 3.6, "TASK": 2.93, "r²SCAN": 2.65}, {"member": "N in place of the Si", "note": "With the passivant: In HSE06's charge −2 every held start rebonded, so that the defect left the site at which it was made, or spread into the glass. A level to a charge that stayed includes that rearrangement, which needn't be undone when the carrier returns. With the passivant: In r²SCAN charge −2 lies 0.30 eV lower, by its relaxation alone, once the defect has moved to a site nearby, which r²SCAN's values leave out and the other functionals' include. So its levels and U with that charge don't compare with theirs. With the passivant: In charge −2 the atoms ended in different forms in HSE06 and r²SCAN, so part of their difference is one of structure.", "HSE06": 3.22, "HISS": 3.56, "TASK": 2.65, "r²SCAN": 2.63}, {"member": "O", "note": "The stack was built round an H atom at this site, so a larger passivant may have less room than one that was there as the insulator grew. In HSE06 the passivant isn't only a cap, as it also bonds to other atoms: in charge +1, C153. Such a charge's energies aren't those of one bond. With the passivant: In HSE06's charge +1 every held start rebonded, so that the defect left the site at which it was made, or spread into the glass. A level to a charge that stayed includes that rearrangement, which needn't be undone when the carrier returns.", "HSE06": 0.82, "HISS": 1.19, "TASK": 0.23, "r²SCAN": 0.37}], "agreement": {"margin": 0.05, "HISS against HSE06": {"on_each_member's_sign": {"agree": 3, "disagree": 0}, "on_each_pair's_order": {"agree": 2, "disagree": 0, "too_close_to_tell": 1}, "mean_difference": 0.393, "mean_absolute_difference_as_percent_of_the_mean_size": 16.5, "mean_absolute_difference_in_changes_between_members_as_percent_of_their_mean_size": 5.4}, "TASK against HSE06": {"on_each_member's_sign": {"agree": 3, "disagree": 0}, "on_each_pair's_order": {"agree": 2, "disagree": 1}, "mean_difference": -0.453, "mean_absolute_difference_as_percent_of_the_mean_size": 19.0, "mean_absolute_difference_in_changes_between_members_as_percent_of_their_mean_size": 16.3}, "r²SCAN against HSE06": {"on_each_member's_sign": {"agree": 3, "disagree": 0}, "on_each_pair's_order": {"agree": 2, "disagree": 0, "too_close_to_tell": 1}, "mean_difference": -0.507, "mean_absolute_difference_as_percent_of_the_mean_size": 21.2, "mean_absolute_difference_in_changes_between_members_as_percent_of_their_mean_size": 5.8}}}, {"quantity": "the level −1/−2 with the passivant, in eV over the valence edge of 4H-SiC", "methods_and_checks": ["Plane-wave PAW DFT, with waves that fade out about a cutoff of 510 eV and end at 561, the one k-point (¼, ¼, ¼) and 0.01 eV of Gaussian smearing. The meta-GGA r²SCAN and the screened hybrid HSE06 each relaxed all the atoms, at a fixed lattice. The learned potential PET-MAD proposed the forms. Each defect is in its lowest held charge, and a group such as OH is whole unless a note says otherwise. A layer's band edges are calculated apart, in the same functional on a k-mesh, and lined up by the potential at its inner atoms. They are the bulk material's, and lack a thin layer's confinement, though a monolayer's are those of the lone sheet. A crystal's have r²SCAN's shift from spin–orbit coupling, which nothing else has, and a glass's lie in the tails of its bands. Against 10 measured activation energies of H₂'s reaction with dangling bonds and of the H's loss, with zero-point terms, HSE06 was 0.35 eV off on average (16% of their size). That missed our marks, but beat predicting no change between like cases. The others' mean misses were: HISS 0.36 eV (17%), r²SCAN 0.39 eV (18%). At the Si and Ge of a channel, its barriers counted from H₂ in the gas were on average 0.33 eV too low (21%), and its energies to free an H atom 0.48 eV too high (18%). Some of the measured barriers count from H₂ dissolved in the oxide, which could move that first error by 0.1 eV (6%) either way. Those are all in Si, SiGe, SiC or SiO₂, and no other material's, passivant's or step's energy was checked. r²SCAN's anharmonic X–H stretches were on average 2.6% from 12 measured ones, some of them on free surfaces. That failed our check, as it did no better between like cases than predicting no change. Against 10 measured levels of dangling bonds at Si and SiC under SiO₂, HSE06 was 0.58 eV off on average (28% of the gap). That failed our check, as it did no better between like cases than predicting no change. On Si its +1/0 levels were on average 0.31 eV too low (28%), and its 0/−1 levels 0.13 eV too high (12%). On SiC those of a C adatom over a second-layer C, which may not be the measured centre, were 2.01 eV too high (62%). On the hollow site, which was tried afterwards, its +1/0 level was 0.43 eV too low (13%), and its 0/−1 level 0.92 eV too high (28%). Against 46 measured levels of main-group defects in bulk crystals, placed in the middle of such stacks' channels, HSE06 gave a value for 43, and was 0.13 eV off on average (7% of the gap). That missed our marks, but beat predicting no change between like cases. Against 24 measured levels of transition metals placed likewise, HSE06 was 0.18 eV off on average (13% of the gap). That passed our check. Against 9 measured levels in insulators, which are less surely assigned, HSE06 gave a value for 7, and was 0.54 eV off on average (8% of the insulator's calculated gap), mostly too low. That missed our marks, but beat predicting no change between like cases. Against 36 measured valence offsets at insulators, HSE06 was 0.73 eV off on average (36% of their size), mostly too low. That missed our marks, but beat predicting no change between like cases. HSE06's isotropic hyperfine couplings were a median of 22% from 9 measured ones. That missed our marks, but beat predicting no change between like cases. For SiO₂ on the polar faces of 4H-SiC (model 3), the HSE06 barrier for holes from 4H-SiC into amorphous SiO₂, at its (0001) face, is 0.30 eV (11%) under the median of 4 laboratories' measurements, which span 1.1 eV. For SiO₂ on the polar faces of 4H-SiC (model 3), the HSE06 barrier for electrons from the valence edge of 4H-SiC into amorphous SiO₂, at its (0001) face, is 1.05 eV (18%) under one laboratory's measurement."], "members": [{"member": "B in place of the Si", "HSE06": 3.74, "HISS": 4.25, "TASK": 3.43, "r²SCAN": 3.31}, {"member": "N in place of the Si", "note": "With the passivant: In HSE06's charge −2 every held start rebonded, so that the defect left the site at which it was made, or spread into the glass. A level to a charge that stayed includes that rearrangement, which needn't be undone when the carrier returns. With the passivant: In r²SCAN charge −2 lies 0.30 eV lower, by its relaxation alone, once the defect has moved to a site nearby, which r²SCAN's values leave out and the other functionals' include. So its levels and U with that charge don't compare with theirs. With the passivant: In charge −2 the atoms ended in different forms in HSE06 and r²SCAN, so part of their difference is one of structure.", "HSE06": 3.47, "HISS": 3.88, "TASK": 3.11, "r²SCAN": 3.39}], "agreement": {"margin": 0.05, "HISS against HSE06": {"on_each_member's_sign": {"agree": 2, "disagree": 0}, "on_each_pair's_order": {"agree": 1, "disagree": 0}, "mean_difference": 0.46, "mean_absolute_difference_as_percent_of_the_mean_size": 12.8, "mean_absolute_difference_in_changes_between_members_as_percent_of_their_mean_size": 37.0}, "TASK against HSE06": {"on_each_member's_sign": {"agree": 2, "disagree": 0}, "on_each_pair's_order": {"agree": 1, "disagree": 0}, "mean_difference": -0.335, "mean_absolute_difference_as_percent_of_the_mean_size": 9.3, "mean_absolute_difference_in_changes_between_members_as_percent_of_their_mean_size": 18.5}, "r²SCAN against HSE06": {"on_each_member's_sign": {"agree": 2, "disagree": 0}, "on_each_pair's_order": {"agree": 0, "disagree": 1}, "mean_difference": -0.255, "mean_absolute_difference_as_percent_of_the_mean_size": 7.1, "mean_absolute_difference_in_changes_between_members_as_percent_of_their_mean_size": 129.6}}}, {"quantity": "the binding energy against the free atoms or radicals, in eV, with the Fermi level at mid-gap in 4H-SiC", "methods_and_checks": ["Plane-wave PAW DFT, with waves that fade out about a cutoff of 510 eV and end at 561, the one k-point (¼, ¼, ¼) and 0.01 eV of Gaussian smearing. The meta-GGA r²SCAN and the screened hybrid HSE06 each relaxed all the atoms, at a fixed lattice. The learned potential PET-MAD proposed the forms. Each defect is in its lowest held charge, and a group such as OH is whole unless a note says otherwise. A layer's band edges are calculated apart, in the same functional on a k-mesh, and lined up by the potential at its inner atoms. They are the bulk material's, and lack a thin layer's confinement, though a monolayer's are those of the lone sheet. A crystal's have r²SCAN's shift from spin–orbit coupling, which nothing else has, and a glass's lie in the tails of its bands. Against 10 measured activation energies of H₂'s reaction with dangling bonds and of the H's loss, with zero-point terms, HSE06 was 0.35 eV off on average (16% of their size). That missed our marks, but beat predicting no change between like cases. The others' mean misses were: HISS 0.36 eV (17%), r²SCAN 0.39 eV (18%). At the Si and Ge of a channel, its barriers counted from H₂ in the gas were on average 0.33 eV too low (21%), and its energies to free an H atom 0.48 eV too high (18%). Some of the measured barriers count from H₂ dissolved in the oxide, which could move that first error by 0.1 eV (6%) either way. Those are all in Si, SiGe, SiC or SiO₂, and no other material's, passivant's or step's energy was checked. r²SCAN's anharmonic X–H stretches were on average 2.6% from 12 measured ones, some of them on free surfaces. That failed our check, as it did no better between like cases than predicting no change. Against 10 measured levels of dangling bonds at Si and SiC under SiO₂, HSE06 was 0.58 eV off on average (28% of the gap). That failed our check, as it did no better between like cases than predicting no change. On Si its +1/0 levels were on average 0.31 eV too low (28%), and its 0/−1 levels 0.13 eV too high (12%). On SiC those of a C adatom over a second-layer C, which may not be the measured centre, were 2.01 eV too high (62%). On the hollow site, which was tried afterwards, its +1/0 level was 0.43 eV too low (13%), and its 0/−1 level 0.92 eV too high (28%). Against 46 measured levels of main-group defects in bulk crystals, placed in the middle of such stacks' channels, HSE06 gave a value for 43, and was 0.13 eV off on average (7% of the gap). That missed our marks, but beat predicting no change between like cases. Against 24 measured levels of transition metals placed likewise, HSE06 was 0.18 eV off on average (13% of the gap). That passed our check. Against 9 measured levels in insulators, which are less surely assigned, HSE06 gave a value for 7, and was 0.54 eV off on average (8% of the insulator's calculated gap), mostly too low. That missed our marks, but beat predicting no change between like cases. Against 36 measured valence offsets at insulators, HSE06 was 0.73 eV off on average (36% of their size), mostly too low. That missed our marks, but beat predicting no change between like cases. HSE06's isotropic hyperfine couplings were a median of 22% from 9 measured ones. That missed our marks, but beat predicting no change between like cases. For SiO₂ on the polar faces of 4H-SiC (model 3), the HSE06 barrier for holes from 4H-SiC into amorphous SiO₂, at its (0001) face, is 0.30 eV (11%) under the median of 4 laboratories' measurements, which span 1.1 eV. For SiO₂ on the polar faces of 4H-SiC (model 3), the HSE06 barrier for electrons from the valence edge of 4H-SiC into amorphous SiO₂, at its (0001) face, is 1.05 eV (18%) under one laboratory's measurement."], "members": [{"member": "Cl", "note": "The stack was built round an H atom at this site, so a larger passivant may have less room than one that was there as the insulator grew.", "HSE06": 4.37, "HISS": 4.43, "r²SCAN": 4.55}, {"member": "F", "note": "The stack was built round an H atom at this site, so a larger passivant may have less room than one that was there as the insulator grew.", "HSE06": 6.47, "HISS": 6.6, "r²SCAN": 6.65}, {"member": "H", "HSE06": 3.87, "HISS": 3.94, "r²SCAN": 3.9}, {"member": "NH₂", "note": "The stack was built round an H atom at this site, so a larger passivant may have less room than one that was there as the insulator grew.", "HSE06": 4.42, "HISS": 4.52, "r²SCAN": 4.48}, {"member": "O", "note": "At mid-gap HSE06 has the charge 0 when bare, and −1 with the passivant. The stack was built round an H atom at this site, so a larger passivant may have less room than one that was there as the insulator grew. In HSE06 the passivant isn't only a cap, as it also bonds to other atoms: in charge +1, C153. Such a charge's energies aren't those of one bond. With the passivant: In HSE06's charge +1 every held start rebonded, so that the defect left the site at which it was made, or spread into the glass. A level to a charge that stayed includes that rearrangement, which needn't be undone when the carrier returns.", "HSE06": 5.46, "HISS": 5.36, "r²SCAN": 5.95}, {"member": "OH", "note": "The stack was built round an H atom at this site, so a larger passivant may have less room than one that was there as the insulator grew.", "HSE06": 5.43, "HISS": 5.53, "r²SCAN": 5.55}, {"member": "SH", "note": "The stack was built round an H atom at this site, so a larger passivant may have less room than one that was there as the insulator grew. In HSE06 the passivant isn't only a cap, as it also bonds to other atoms: in charge +2, C165. Such a charge's energies aren't those of one bond. With the passivant: In HSE06's charge +2 the defect's rebonding has left Si150 short of a bond, about 3 Å away and 3.7 Å into the 4H-SiC from interface 1, the Si face, (0001), of 4H-SiC under SiO₂. A carrier on such an atom counts as staying at the defect, but the place given and the model of the images don't follow it there. ", "HSE06": 3.33, "HISS": 3.41, "r²SCAN": 3.48}], "agreement": {"margin": 0.05, "all methods": {"on_each_member's_sign": {"agree": 7, "disagree": 0}, "on_each_pair's_order": {"agree": 19, "disagree": 2}}, "HISS against HSE06": {"on_each_member's_sign": {"agree": 7, "disagree": 0}, "on_each_pair's_order": {"agree": 19, "disagree": 0, "too_close_to_tell": 2}, "mean_difference": 0.0629, "mean_absolute_difference_as_percent_of_the_mean_size": 1.9, "mean_absolute_difference_in_changes_between_members_as_percent_of_their_mean_size": 5.9}, "r²SCAN against HSE06": {"on_each_member's_sign": {"agree": 7, "disagree": 0}, "on_each_pair's_order": {"agree": 19, "disagree": 0, "too_close_to_tell": 2}, "mean_difference": 0.173, "mean_absolute_difference_as_percent_of_the_mean_size": 3.6, "mean_absolute_difference_in_changes_between_members_as_percent_of_their_mean_size": 12.3}}}, {"quantity": "the level +2/+1 with the passivant, in eV over the valence edge of 4H-SiC", "methods_and_checks": ["Plane-wave PAW DFT, with waves that fade out about a cutoff of 510 eV and end at 561, the one k-point (¼, ¼, ¼) and 0.01 eV of Gaussian smearing. The meta-GGA r²SCAN and the screened hybrid HSE06 each relaxed all the atoms, at a fixed lattice. The learned potential PET-MAD proposed the forms. Each defect is in its lowest held charge, and a group such as OH is whole unless a note says otherwise. A layer's band edges are calculated apart, in the same functional on a k-mesh, and lined up by the potential at its inner atoms. They are the bulk material's, and lack a thin layer's confinement, though a monolayer's are those of the lone sheet. A crystal's have r²SCAN's shift from spin–orbit coupling, which nothing else has, and a glass's lie in the tails of its bands. Against 10 measured activation energies of H₂'s reaction with dangling bonds and of the H's loss, with zero-point terms, HSE06 was 0.35 eV off on average (16% of their size). That missed our marks, but beat predicting no change between like cases. The others' mean misses were: HISS 0.36 eV (17%), r²SCAN 0.39 eV (18%). At the Si and Ge of a channel, its barriers counted from H₂ in the gas were on average 0.33 eV too low (21%), and its energies to free an H atom 0.48 eV too high (18%). Some of the measured barriers count from H₂ dissolved in the oxide, which could move that first error by 0.1 eV (6%) either way. Those are all in Si, SiGe, SiC or SiO₂, and no other material's, passivant's or step's energy was checked. r²SCAN's anharmonic X–H stretches were on average 2.6% from 12 measured ones, some of them on free surfaces. That failed our check, as it did no better between like cases than predicting no change. Against 10 measured levels of dangling bonds at Si and SiC under SiO₂, HSE06 was 0.58 eV off on average (28% of the gap). That failed our check, as it did no better between like cases than predicting no change. On Si its +1/0 levels were on average 0.31 eV too low (28%), and its 0/−1 levels 0.13 eV too high (12%). On SiC those of a C adatom over a second-layer C, which may not be the measured centre, were 2.01 eV too high (62%). On the hollow site, which was tried afterwards, its +1/0 level was 0.43 eV too low (13%), and its 0/−1 level 0.92 eV too high (28%). Against 46 measured levels of main-group defects in bulk crystals, placed in the middle of such stacks' channels, HSE06 gave a value for 43, and was 0.13 eV off on average (7% of the gap). That missed our marks, but beat predicting no change between like cases. Against 24 measured levels of transition metals placed likewise, HSE06 was 0.18 eV off on average (13% of the gap). That passed our check. Against 9 measured levels in insulators, which are less surely assigned, HSE06 gave a value for 7, and was 0.54 eV off on average (8% of the insulator's calculated gap), mostly too low. That missed our marks, but beat predicting no change between like cases. Against 36 measured valence offsets at insulators, HSE06 was 0.73 eV off on average (36% of their size), mostly too low. That missed our marks, but beat predicting no change between like cases. HSE06's isotropic hyperfine couplings were a median of 22% from 9 measured ones. That missed our marks, but beat predicting no change between like cases. For SiO₂ on the polar faces of 4H-SiC (model 3), the HSE06 barrier for holes from 4H-SiC into amorphous SiO₂, at its (0001) face, is 0.30 eV (11%) under the median of 4 laboratories' measurements, which span 1.1 eV. For SiO₂ on the polar faces of 4H-SiC (model 3), the HSE06 barrier for electrons from the valence edge of 4H-SiC into amorphous SiO₂, at its (0001) face, is 1.05 eV (18%) under one laboratory's measurement."], "members": [{"member": "N in place of the Si", "note": "With the passivant: In HSE06's charge −2 every held start rebonded, so that the defect left the site at which it was made, or spread into the glass. A level to a charge that stayed includes that rearrangement, which needn't be undone when the carrier returns. With the passivant: In r²SCAN charge −2 lies 0.30 eV lower, by its relaxation alone, once the defect has moved to a site nearby, which r²SCAN's values leave out and the other functionals' include. So its levels and U with that charge don't compare with theirs. With the passivant: In charge −2 the atoms ended in different forms in HSE06 and r²SCAN, so part of their difference is one of structure.", "HSE06": -0.24, "HISS": -0.04, "TASK": -0.57}, {"member": "P in place of the Si", "HSE06": -0.12, "HISS": 0.02, "TASK": -0.38, "r²SCAN": -0.44}], "agreement": {"margin": 0.05, "HISS against HSE06": {"on_each_member's_sign": {"agree": 0, "disagree": 0, "too_close_to_tell": 2}, "on_each_pair's_order": {"agree": 1, "disagree": 0}, "mean_difference": 0.17, "mean_absolute_difference_as_percent_of_the_mean_size": 94.4, "mean_absolute_difference_in_changes_between_members_as_percent_of_their_mean_size": 50.0}, "TASK against HSE06": {"on_each_member's_sign": {"agree": 2, "disagree": 0}, "on_each_pair's_order": {"agree": 1, "disagree": 0}, "mean_difference": -0.295, "mean_absolute_difference_as_percent_of_the_mean_size": 163.9, "mean_absolute_difference_in_changes_between_members_as_percent_of_their_mean_size": 58.3}}}, {"quantity": "the level +1/0 with the passivant, in eV over the valence edge of 4H-SiC", "methods_and_checks": ["Plane-wave PAW DFT, with waves that fade out about a cutoff of 510 eV and end at 561, the one k-point (¼, ¼, ¼) and 0.01 eV of Gaussian smearing. The meta-GGA r²SCAN and the screened hybrid HSE06 each relaxed all the atoms, at a fixed lattice. The learned potential PET-MAD proposed the forms. Each defect is in its lowest held charge, and a group such as OH is whole unless a note says otherwise. A layer's band edges are calculated apart, in the same functional on a k-mesh, and lined up by the potential at its inner atoms. They are the bulk material's, and lack a thin layer's confinement, though a monolayer's are those of the lone sheet. A crystal's have r²SCAN's shift from spin–orbit coupling, which nothing else has, and a glass's lie in the tails of its bands. Against 10 measured activation energies of H₂'s reaction with dangling bonds and of the H's loss, with zero-point terms, HSE06 was 0.35 eV off on average (16% of their size). That missed our marks, but beat predicting no change between like cases. The others' mean misses were: HISS 0.36 eV (17%), r²SCAN 0.39 eV (18%). At the Si and Ge of a channel, its barriers counted from H₂ in the gas were on average 0.33 eV too low (21%), and its energies to free an H atom 0.48 eV too high (18%). Some of the measured barriers count from H₂ dissolved in the oxide, which could move that first error by 0.1 eV (6%) either way. Those are all in Si, SiGe, SiC or SiO₂, and no other material's, passivant's or step's energy was checked. r²SCAN's anharmonic X–H stretches were on average 2.6% from 12 measured ones, some of them on free surfaces. That failed our check, as it did no better between like cases than predicting no change. Against 10 measured levels of dangling bonds at Si and SiC under SiO₂, HSE06 was 0.58 eV off on average (28% of the gap). That failed our check, as it did no better between like cases than predicting no change. On Si its +1/0 levels were on average 0.31 eV too low (28%), and its 0/−1 levels 0.13 eV too high (12%). On SiC those of a C adatom over a second-layer C, which may not be the measured centre, were 2.01 eV too high (62%). On the hollow site, which was tried afterwards, its +1/0 level was 0.43 eV too low (13%), and its 0/−1 level 0.92 eV too high (28%). Against 46 measured levels of main-group defects in bulk crystals, placed in the middle of such stacks' channels, HSE06 gave a value for 43, and was 0.13 eV off on average (7% of the gap). That missed our marks, but beat predicting no change between like cases. Against 24 measured levels of transition metals placed likewise, HSE06 was 0.18 eV off on average (13% of the gap). That passed our check. Against 9 measured levels in insulators, which are less surely assigned, HSE06 gave a value for 7, and was 0.54 eV off on average (8% of the insulator's calculated gap), mostly too low. That missed our marks, but beat predicting no change between like cases. Against 36 measured valence offsets at insulators, HSE06 was 0.73 eV off on average (36% of their size), mostly too low. That missed our marks, but beat predicting no change between like cases. HSE06's isotropic hyperfine couplings were a median of 22% from 9 measured ones. That missed our marks, but beat predicting no change between like cases. For SiO₂ on the polar faces of 4H-SiC (model 3), the HSE06 barrier for holes from 4H-SiC into amorphous SiO₂, at its (0001) face, is 0.30 eV (11%) under the median of 4 laboratories' measurements, which span 1.1 eV. For SiO₂ on the polar faces of 4H-SiC (model 3), the HSE06 barrier for electrons from the valence edge of 4H-SiC into amorphous SiO₂, at its (0001) face, is 1.05 eV (18%) under one laboratory's measurement."], "members": [{"member": "N in place of the Si", "note": "With the passivant: In HSE06's charge −2 every held start rebonded, so that the defect left the site at which it was made, or spread into the glass. A level to a charge that stayed includes that rearrangement, which needn't be undone when the carrier returns. With the passivant: In r²SCAN charge −2 lies 0.30 eV lower, by its relaxation alone, once the defect has moved to a site nearby, which r²SCAN's values leave out and the other functionals' include. So its levels and U with that charge don't compare with theirs. With the passivant: In charge −2 the atoms ended in different forms in HSE06 and r²SCAN, so part of their difference is one of structure.", "HSE06": 0.8, "HISS": 1.06, "TASK": 0.5, "r²SCAN": 0.49}, {"member": "O", "note": "The stack was built round an H atom at this site, so a larger passivant may have less room than one that was there as the insulator grew. In HSE06 the passivant isn't only a cap, as it also bonds to other atoms: in charge +1, C153. Such a charge's energies aren't those of one bond. With the passivant: In HSE06's charge +1 every held start rebonded, so that the defect left the site at which it was made, or spread into the glass. A level to a charge that stayed includes that rearrangement, which needn't be undone when the carrier returns.", "HSE06": 0.09, "HISS": 0.3, "TASK": -0.89, "r²SCAN": -0.42}, {"member": "P in place of the Si", "HSE06": 0.7, "HISS": 1.03, "TASK": 0.36, "r²SCAN": 0.35}], "agreement": {"margin": 0.05, "HISS against HSE06": {"on_each_member's_sign": {"agree": 3, "disagree": 0}, "on_each_pair's_order": {"agree": 2, "disagree": 0, "too_close_to_tell": 1}, "mean_difference": 0.267, "mean_absolute_difference_as_percent_of_the_mean_size": 50.3, "mean_absolute_difference_in_changes_between_members_as_percent_of_their_mean_size": 16.9}, "TASK against HSE06": {"on_each_member's_sign": {"agree": 2, "disagree": 1}, "on_each_pair's_order": {"agree": 3, "disagree": 0}, "mean_difference": -0.54, "mean_absolute_difference_as_percent_of_the_mean_size": 101.9, "mean_absolute_difference_in_changes_between_members_as_percent_of_their_mean_size": 95.8}, "r²SCAN against HSE06": {"on_each_member's_sign": {"agree": 2, "disagree": 1}, "on_each_pair's_order": {"agree": 3, "disagree": 0}, "mean_difference": -0.39, "mean_absolute_difference_as_percent_of_the_mean_size": 73.6, "mean_absolute_difference_in_changes_between_members_as_percent_of_their_mean_size": 28.2}}}]}